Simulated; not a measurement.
{"step": "CHNH2* → CHNH* + H*", "face": "ZrSi₂(021)", "about": "Part of a network of reactions for the thermal atomic layer deposition of ZrSi2 on itself. The slab was cut from the crystal at rev-vdW-DF2's lattice (a = 3.698, b = 14.789, c = 3.674 Å), and is 8.9 Å thick, with its lowest 56% of atoms held and Si outermost. In rev-vdW-DF2 it had the lowest surface energy, by only 2.8%, of 36 endings of 9 low-index faces that aren't polar, each in its smallest cell, at chemical potentials midway between those of the film's equilibria with its two neighbouring solids. In rev-vdW-DF2's tests of this slab with Cl, CO and an adatom, a finer k-mesh than the energies' moved an energy of adsorption by up to 0.02 eV (1.3%), a wider cell (where the site was the same) by 0.03 eV (2.3%), and more held layers by 0.10 eV (7.1%), where the percentages are of those energies' mean size. By rev-vdW-DF2's static energies this ending would take up more Si even at the film's Si-poor limit, so a lone fragment here binds to a face that would probably be partly covered.", "method": "Plane-wave PAW DFT in our DFT code. rev-vdW-DF2 made the structures and vibrations, from starts that learned potentials proposed, and r²SCAN+rVV10, optB88-vdW and RPBE are single points on those structures. optB88-vdW is close kin to rev-vdW-DF2, so their agreement shows little, and RPBE has no dispersion, so it binds large fragments too weakly. A star marks what is adsorbed. Each fragment is alone in its cell on a clean face, where a film that grows is crowded and rough. Energies are electronic, with no zero-point energy unless they say so. The slab is Zr18Si36, with its lowest 30 atoms held, in a cell of 0.92 nm² by 25 Å, with a dipole correction. Its k-mesh is 2×2 shifted for structures and 3×3 for energies, which are extrapolated from a Gaussian smearing of 0.2 eV. Each energy had a search for lower electronic states. rev-vdW-DF2's also tested for a magnet, and the other methods have spin only where it found one. Wavenumbers are with the slab held still, so by the reduced mass the stretch of a bond to one of its atoms is too low, by up to about half where that atom is much the lighter. Reactants and products are each at their lowest found, and apart, from runs that aren't among those timed here. Atoms count as bonded within 1.22 times the sum of their covalent radii plus 0.1 Å, and hollows of different stacking aren't told apart.", "search": "The learned potential PET-MAD began 18 scans and 40 guesses with the bonds half made, and refined the lowest, which it also tried at 24 other places. Another learned potential climbed from 32 copies of the lowest tops. DFT tried 2 of the lowest paths, and a lower one may exist. Moves between sites and conformers are taken to be faster than the step. One calculator jumped between all these structures, which is the likely cause of any warning on its trajectory's energy.", "known_errors": ["Against 15 barriers of small molecules on Ru, Rh, Ir and NiAl, derived from measurements (three are those of functionals that match molecular beams, one of them RPBE), the mean absolute error was 0.41 eV (46% of the mean size) in rev-vdW-DF2, 0.50 (55%) in r²SCAN+rVV10, 0.35 (39%) in optB88-vdW and 0.16 (18%) in RPBE. On average rev-vdW-DF2 put the 7 from the gas 0.56 eV (77%) too low, the 5 splittings on the surface 0.29 eV (31%) too low and the 3 recombinations 0.28 eV (22%) too high. In rev-vdW-DF2, 29 differences between them of over 0.2 eV (0.87 on average) were 58% off, and 86% had the right sign. So rev-vdW-DF2 missed our pass mark (0.2 eV and 25%, with differences under 50% off and 85% right in sign). RPBE met it. Trends between faces are barely tested. No measured case had a halogen, a precursor or a large ligand, or was on Mo or a silicide.", "A random 162 steps were searched again on PET-MAD alone, about three times as hard and from another seed. In rev-vdW-DF2 its top was over 0.1 eV lower (about 14% of a typical barrier) in 24, and that much higher in 11. Only 10 of the lower ones were converged saddles that lead to the products, and those were at most 0.5 eV lower.", "As a test of the program alone, VASP made r²SCAN+rVV10 single points on the same structures for 1099 steps of smaller fragments without spin. Its barriers differed from our DFT code's by a mean 0.004 eV (0.6% of their mean size), and by at most 0.03."], "outcome": "The top is a saddle that was converged on DFT's forces, with a negative curvature along its mode. DFT relaxations from its two sides gave the structures before and after it. Those could stop at 0.05 eV/Å, so either may be a shelf and no true minimum.", "top_above_the_reactants_eV": {"rev-vdW-DF2": 0.82, "r²SCAN+rVV10": 0.89, "optB88-vdW": 0.84, "RPBE": 0.88, "range": "0.07 eV, 8% of their mean size (0.07 eV without RPBE)"}, "reaction_energy_eV": {"rev-vdW-DF2": -0.26, "r²SCAN+rVV10": -0.3, "optB88-vdW": -0.32, "RPBE": -0.29, "range": "0.06 eV, 21% of their mean size (0.06 eV without RPBE)", "signs": "agree"}, "rates": {"about": "By transition-state theory, at kT/h over the highest in free energy of the top and the two sides, with no tunnelling, diffusion or count of equivalent paths. Where two fragments meet, a constant is per site, and is to be multiplied by both coverages. The adsorbate's atoms vibrate harmonically on a rigid slab, with imaginary modes and those under 50 cm⁻¹ raised to that, which understates the entropy of what is loosely bound.", "°C": [200, 300, 400], "forward": {"rev-vdW-DF2_zero_point_change_to_the_top_eV": -0.21, "rev-vdW-DF2_prefactor_over_the_top_at_300_°C_per_s": "5.7e+12", "log10_rate_constant_per_s": {"rev-vdW-DF2": [6.2, 7.4, 8.2], "r²SCAN+rVV10": [5.5, 6.8, 7.7], "optB88-vdW": [6.0, 7.2, 8.1], "RPBE": [5.6, 6.9, 7.8], "range": [0.7, 0.6, 0.5], "range_without_RPBE": [0.7, 0.6, 0.5]}}, "backward": {"rev-vdW-DF2_zero_point_change_to_the_top_eV": -0.07, "rev-vdW-DF2_prefactor_over_the_top_at_300_°C_per_s": "3.9e+12", "log10_rate_constant_per_s": {"rev-vdW-DF2": [1.8, 3.7, 5.1], "r²SCAN+rVV10": [0.8, 2.9, 4.3], "optB88-vdW": [1.0, 3.0, 4.5], "RPBE": [0.9, 3.0, 4.4], "range": [1.0, 0.8, 0.8], "range_without_RPBE": [1.0, 0.8, 0.8]}}}, "in_rev-vdW-DF2": {"apart": {"CHNH2*": "C to 1 Si and 1 Zr; N to 1 Zr", "CHNH*": "C to 1 Si; N to 1 Zr", "H*": "H to 1 Si and 1 Zr"}, "along_the_path": {"before": {"eV_against_the_top_on_the_structures_mesh": -0.85, "parting_N3–H4_Å": 1.03, "bonded": "C to 1 Si and 1 Zr; N to 1 Zr"}, "top": {"eV_against_the_top_on_the_structures_mesh": 0.0, "parting_N3–H4_Å": 1.49, "bonded": "C to 1 Si and 1 Zr; N to 1 Zr; H to 1 Si"}, "after": {"eV_against_the_top_on_the_structures_mesh": -1.03, "parting_N3–H4_Å": 3.81, "bonded": "C to 1 Si; N to 1 Zr; H to 1 Si and 1 Zr"}}, "at_the_top": {"bonds_to_the_slab_Å": {"C1–Si(s)": [1.84], "C1–Zr(s)": [2.48], "N3–Zr(s)": [2.37], "H4–Si(s)": [1.82]}, "own_bonds_Å": {"C1–H2": 1.1, "C1–N3": 1.37, "N3–H5": 1.03}, "bader_charge_e": -1.2, "bader_charges_e": {"C1": -0.45, "H2": 0.06, "N3": -1.11, "H4": -0.05, "H5": 0.37}, "work_function_eV": {"clean": 4.95, "with_it": 4.33}, "d_band_centre_of_the_bonded_atoms_when_clean_eV": 1.31, "largest_move_of_a_slab_atom_Å": 0.27, "wavenumbers_cm-1": "1292i 184 252 328 379 585 661 783 880 1017 1104 1202 1290 2998 3331", "structure_Å": "C1 0.00 0.00 0.86; H2 -0.40 -0.57 1.71; N3 -0.06 1.37 0.88; H4 1.21 2.08 0.54; H5 -0.44 1.79 1.74; Zr(s) -1.46 0.83 -0.95; Si(s) 0.82 -0.80 -0.58; Si(s) 2.71 2.27 -0.46"}}, "run_times": ["a search for a fragment's poses with the learned potential PET-MAD (59 atoms): 106 s on 16 vCPUs (AMD EPYC).", "a search for a step's saddles with the learned potential PET-MAD (59 atoms): 966 s on 16 vCPUs (Intel Xeon).", "rev-vdW-DF2 search for a saddle and its ends in our DFT code, with the learned potential PET-MAD choosing the steps (59 atoms): 517 s on 16 vCPUs (AMD EPYC).", "rev-vdW-DF2 relaxation of a slab in our DFT code (54 atoms): 18 s on 16 vCPUs (AMD EPYC).", "rev-vdW-DF2 single point on a slab in our DFT code, with a search for lower electronic states, 3 runs (54 to 59 atoms): 11 to 149 s each on 16 vCPUs (AMD EPYC).", "r²SCAN+rVV10 single point on a slab in our DFT code, with a search for lower electronic states, 2 runs (54 to 59 atoms): 105 to 131 s each on 16 vCPUs (Intel Xeon).", "optB88-vdW single point on a slab in our DFT code, with a search for lower electronic states, 2 runs (54 to 59 atoms): 25 to 50 s each on 16 vCPUs (AMD EPYC, Intel Xeon).", "RPBE single point on a slab in our DFT code, with a search for lower electronic states, 2 runs (54 to 59 atoms): 16 to 18 s each on 16 vCPUs (AMD EPYC, Intel Xeon).", "searches for saddles and their ends with a learned potential, and not DFT (59 atoms): 19 s on one shared H100.", "rev-vdW-DF2 force constants of an adsorbate by finite differences in our DFT code (59 atoms): 216 s on 16 vCPUs (AMD EPYC)."]}